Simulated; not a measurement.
{"formula": "Ba2SrIn2", "space_group": "P4/mbm", "property": "orbital make-up of the electronic states", "method": {"name": "r²SCAN, with Löwdin's projections of the states", "program": "our DFT code", "known_error": "In our tests on 61 crystals, our DFT code and VASP agreed within 0.05 eV on a centre and 1 point on a share nine times in ten, but another choice of orbitals often changes a share by 10 to 60% of itself, and typically moves a centre by 0.1 eV, or by 0.3 for an early metal's d and 0.7 for a metal's p."}, "notes": ["Our DFT code projects the states on free atoms' orbitals, made orthogonal by Löwdin's method, and our own script averages over energy, so counts and shares are approximate.", "A shell's centre is the mean energy of the middle 80% of its filled states, over all its element's atoms, and its marks are the means around their 10% and 90% points. Its count includes its share of the bonds, so a formally empty shell has one too.", "Energies are from the Fermi level, and states are counted down to −17 eV. A shell may have gaps between its marks, so its centre is a mean and needn't be a level. Weight in a distant band can pull a mark far out, and the centre too.", "Densities of states are of both spins, and are converged to about 5%, except beside narrow peaks and in dips. Those at the Fermi level are averaged over about 0.1 eV, so beside a steep edge they take in its tail.", "The rest of the states lies in shells that aren't named, such as most elements' outer s, or in no orbital, as between the atoms. Most metals' empty p shells aren't projected on, so their neighbours' counts and shares take in part of that weight.", "The empty d shells of Ba and Sr are projected on for the shares, and not for the counts.", "The d shells of Ba and Sr are wide enough to take in part of the neighbours' states, so their weight at the Fermi level can be too high.", "These states are calculated without spin–orbit coupling, which would split Ba 5p and In 5p."], "caution": "The crystal's structure or ground state is in some doubt; see the notes after the results.", "structure": {"cell": {"a": 9.065, "c": 5.299}, "sites": [["Ba", "4g", 0.1724, 0.6724, 0], ["Sr", "2b", 0, 0, 0.5], ["In", "4h", 0.3854, 0.8854, 0.5]], "relaxed_in": "r²SCAN", "starting_structure": "a calculated one from the Alexandria database"}, "values": {"filled_shells": {"Ba 5p": {"electrons_per_atom": 6.0, "centre_eV": -14.18, "lower_mark_eV": -14.4, "upper_mark_eV": -14.0}, "In 5s": {"electrons_per_atom": 1.6, "centre_eV": -5.01, "lower_mark_eV": -6.1, "upper_mark_eV": -3.1}, "In 5p": {"electrons_per_atom": 2.9, "centre_eV": -1.01, "lower_mark_eV": -3.9, "upper_mark_eV": -0.2}}, "states_at_the_fermi_level_per_eV_per_atom": 0.87, "mean_states_per_eV_per_atom_in_ranges_from_the_fermi_level": {"−1.5 to 0 eV": 0.82, "−0.3 to 0 eV": 0.8, "0 to 0.3 eV": 1.05, "0 to 1.5 eV": 0.92}, "shares_at_the_fermi_level_percent": {"In 5p": 44, "Ba 5d": 35, "Sr 4d": 12, "In 5s": 1, "the rest": 9}, "states_at_the_fermi_level_per_eV_per_atom_of_its_element": {"Ba 5d": 0.76, "Sr 4d": 0.51, "In 5s": 0.011, "In 5p": 0.96}}, "ground_state": {"method": "r²SCAN", "program": "our DFT code", "energy_above_hull_meV_per_atom": 60, "magnetic_order": "ferrimagnetic", "kind_of_order_is_decided_in_this_method": false}, "notes_on_the_results": {"notes": ["Within 1.5 eV of the Fermi level the density of states, per eV and atom and averaged over about 0.1 eV, is highest (1.47) at −0.45 eV. It stays above half of that from −0.72 to +0.72 eV. Within 1.5 eV of the Fermi level it is lowest (0.32) at +0.90 eV.", "The remaining notes are on the crystal's structure and ground state.", "The crystal's relaxation moved far from the starting structure.", "Another structure of this formula, one from Alexandria in space group C2/m, lies 39 meV per atom below the crystal.", "The magnetic order is undecided, since a rougher run with opposed spins, which are slight within the atomic spheres, ended near or below parallel spins and wasn't followed up. DFT often gives a metal weak moments that the real one lacks, so this one's may not be real.", "In its magnetic order, a distortion shifts atoms by up to 0.03 Å, which is averaged out in the structure that is given."]}, "run_times": {"this_property": ["Our DFT code, r²SCAN single point with density of states, 3 runs (20 atoms, 63 k-points, 325-point k-mesh for the density of states, spin-polarised): 4.5 to 8.8 min each on 16 vCPUs, summing to 19 min.", "Our DFT code, r²SCAN single point with density of states, 2 runs (20 atoms, 250 k-points, 325-point k-mesh for the density of states, spin-polarised): 12 to 17 min each on 32 vCPUs (Intel Xeon).", "Our DFT code, r²SCAN single point with density of states, with its SCF unconverged, 2 runs (20 atoms, 250 k-points, 325-point k-mesh for the density of states, spin-polarised): 13 to 15 min each on 16 vCPUs (Intel Xeon).", "Together these used 28 vCPU-hours.", "Of these, the runs added for the analysis of the shells (methods run: r²SCAN) used 12 vCPU-hours.", "Of these, the runs added for the analysis of the Fermi level (methods run: r²SCAN) used 15 vCPU-hours.", "A calculation may also rest on runs that weren't added for it."]}}